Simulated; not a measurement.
{"material": "amorphous Y₀.₉Sc₀.₁O₁.₅ on 4H-SiC", "family": "amorphous insulators on GaN and silicon carbide", "design": {"channel": "4H-SiC", "host": "Y", "guest": "Sc", "share": 0.1, "nitrogen": 0}, "what": "one periodic stack of partly crystallised Y₀.₉Sc₀.₁O₁.₅ and 4H-SiC(0001), with two interfaces", "formula": "Sc4Y34C120H24O69Si120", "method": "Quenched from the melt with the learned potential PET-MAD, and partly relaxed in r²SCAN with the channel's inner planes held. The barriers use this stack's line-up, HSE06 edges for the channel, and dielectric-dependent PBE0 edges for the vibrating glass. The channel is two mirrored halves, whose backs are capped with hydrogen and face each other across a gap.", "check_against_measurements": {"summary": "Barriers for holes were compared with 18 photoemission values from three groups, mostly of simple oxides on GaN. A change of insulator within one group's values was 0.63 eV off, against 1.03 eV for predicting no change, but among the metal oxides alone it was hardly better than predicting no change. Barriers for electrons failed the same check (1.6 eV off, no better than no change), and oxynitrides, the interface's own dipole and the other properties are unchecked.", "properties": {"barrier for holes": {"bar": "missed, with an error in a change of 0.63 eV, where 0.5 was allowed and predicting no change gives 1.03", "least_change_taken_as_resolved": "0.65 eV"}}, "failed": {"barrier for electrons": "an error in a change of 1.63 eV, against a bar of 0.50 and 1.60 for predicting no change"}}, "known_limit": "Against 12 measured cases on GaN and SiC, ten of this method's conduction edges were within about 0.8 eV, as often high as low. MgO's was about 3 eV too low, and that of an oxide of Al and Ti 1.5 eV too high. So a change in the barrier for electrons between insulators was no better than predicting none.", "caveats": ["By our own rule, a cell is partly crystallised if its cations' strongest Bragg peak is over half a perfect crystal's. Glassy ones have 0.15 to 0.4 of it, and some lie between.", "The hybrid's gaps of these glasses can miss those of real films by about 2 eV either way. Silica's is 9.9 eV against a measured 8.9 (Afanas'ev and Stesmans, 2000), and MgO's barriers on GaN are 2.3 eV for holes and 0.1 for electrons, against a measured 1.2 and 2.8 (Supardan and colleagues, 2019)."], "quench_ps": 13.8, "partly_crystallised": true, "strongest_bragg_peak_of_the_cations": 0.716, "barriers_ev": {"electrons": -0.347, "holes": 2.861}, "r2scan_gap_at_one_k_point_ev": 2.202, "largest_force_left_ev_angstrom": 0.072, "structure_from_learned_potential": {"lattice_angstrom": [[9.228, 5.328, 0.0], [-9.228, 5.328, 0.0], [0.0, 0.0, 44.941]], "sites_fractional": [["Si", 0.9987, 0.502, 0.6104], ["Si", 0.1678, 0.8338, 0.6096], ["Si", 0.0064, 0.0026, 0.6096], ["Si", 0.1668, 0.3342, 0.6102], ["Si", 0.3321, 0.6668, 0.6097], ["Si", 0.3393, 0.1731, 0.6105], ["Si", 0.505, 0.506, 0.6098], ["Si", 0.6698, 0.836, 0.609], ["Si", 0.5041, 0.0041, 0.6104], ["Si", 0.6691, 0.3352, 0.6093], ["Si", 0.8354, 0.6733, 0.6099], ["Si", 0.8354, 0.1632, 0.6108], ["C", 0.1661, 0.6665, 0.5959], ["C", 0.3362, 0.0033, 0.5969], ["C", 0.1713, 0.1702, 0.5961], ["C", 0.3339, 0.5012, 0.5962], ["C", 0.5003, 0.8351, 0.5963], ["C", 0.5032, 0.3369, 0.5958], ["C", 0.6689, 0.6704, 0.5951], ["C", 0.838, 0.001, 0.5956], ["C", 0.6704, 0.1676, 0.5962], ["C", 0.8347, 0.5036, 0.5961], ["C", 0.0037, 0.8361, 0.5954], ["C", 0.9995, 0.3343, 0.5968], ["Si", 0.1662, 0.6663, 0.5538], ["Si", 0.3338, 0.0008, 0.5542], ["Si", 0.1677, 0.1674, 0.554], ["Si", 0.3333, 0.5001, 0.554], ["Si", 0.4998, 0.8336, 0.554], ["Si", 0.5003, 0.3338, 0.5538], ["Si", 0.667, 0.6672, 0.5536], ["Si", 0.8342, 0.0002, 0.5537], ["Si", 0.6674, 0.1666, 0.554], ["Si", 0.8336, 0.5007, 0.554], ["Si", 0.0005, 0.8337, 0.5537], ["Si", 0.9996, 0.3334, 0.5542], ["C", 0.1667, 0.5, 0.5399], ["C", 0.3333, 0.8333, 0.5399], ["C", 0.1667, 1.0, 0.5399], ["C", 0.3333, 0.3333, 0.5399], ["C", 0.5, 0.6667, 0.5399], ["C", 0.5, 0.1667, 0.5399], ["C", 0.6667, 0.5, 0.5399], ["C", 0.8333, 0.8333, 0.5399], ["C", 0.6667, 1.0, 0.5399], ["C", 0.8333, 0.3333, 0.5399], ["C", 0.0, 0.6667, 0.5399], ["C", 0.0, 0.1667, 0.5399], ["Si", 0.1667, 0.5, 0.4977], ["Si", 0.3333, 0.8333, 0.4977], ["Si", 0.1667, 1.0, 0.4977], ["Si", 0.3333, 0.3333, 0.4977], ["Si", 0.5, 0.6667, 0.4977], ["Si", 0.5, 0.1667, 0.4977], ["Si", 0.6667, 0.5, 0.4977], ["Si", 0.8333, 0.8333, 0.4977], ["Si", 0.6667, 1.0, 0.4977], ["Si", 0.8333, 0.3333, 0.4977], ["Si", 0.0, 0.6667, 0.4977], ["Si", 0.0, 0.1667, 0.4977], ["C", 0.1667, 0.6667, 0.4837], ["C", 0.3333, 0.0, 0.4837], ["C", 0.1667, 0.1667, 0.4837], ["C", 0.3333, 0.5, 0.4837], ["C", 0.5, 0.8333, 0.4837], ["C", 0.5, 0.3333, 0.4837], ["C", 0.6667, 0.6667, 0.4837], ["C", 0.8333, 0.0, 0.4837], ["C", 0.6667, 0.1667, 0.4837], ["C", 0.8333, 0.5, 0.4837], ["C", 0.0, 0.8333, 0.4837], ["C", 0.0, 0.3333, 0.4837], ["Si", 0.1667, 0.6667, 0.4417], ["Si", 0.3333, 0.0, 0.4417], ["Si", 0.1667, 0.1667, 0.4417], ["Si", 0.3333, 0.5, 0.4417], ["Si", 0.5, 0.8333, 0.4417], ["Si", 0.5, 0.3333, 0.4417], ["Si", 0.6667, 0.6667, 0.4417], ["Si", 0.8333, 0.0, 0.4417], ["Si", 0.6667, 0.1667, 0.4417], ["Si", 0.8333, 0.5, 0.4417], ["Si", 0.0, 0.8333, 0.4417], ["Si", 0.0, 0.3333, 0.4417], ["C", 1.0, 0.5, 0.4278], ["C", 0.1667, 0.8333, 0.4278], ["C", 0.0, 0.0, 0.4278], ["C", 0.1667, 0.3333, 0.4278], ["C", 0.3333, 0.6667, 0.4278], ["C", 0.3333, 0.1667, 0.4278], ["C", 0.5, 0.5, 0.4278], ["C", 0.6667, 0.8333, 0.4278], ["C", 0.5, 1.0, 0.4278], ["C", 0.6667, 0.3333, 0.4278], ["C", 0.8333, 0.6667, 0.4278], ["C", 0.8333, 0.1667, 0.4278], ["Si", 1.0, 0.5, 0.3857], ["Si", 0.1667, 0.8333, 0.3857], ["Si", 0.0, 0.0, 0.3857], ["Si", 0.1667, 0.3333, 0.3857], ["Si", 0.3333, 0.6667, 0.3857], ["Si", 0.3333, 0.1667, 0.3857], ["Si", 0.5, 0.5, 0.3857], ["Si", 0.6667, 0.8333, 0.3857], ["Si", 0.5, 1.0, 0.3857], ["Si", 0.6667, 0.3333, 0.3857], ["Si", 0.8333, 0.6667, 0.3857], ["Si", 0.8333, 0.1667, 0.3857], ["C", 0.1667, 0.6667, 0.3716], ["C", 0.3333, 0.0, 0.3716], ["C", 0.1667, 0.1667, 0.3716], ["C", 0.3333, 0.5, 0.3716], ["C", 0.5, 0.8333, 0.3716], ["C", 0.5, 0.3333, 0.3716], ["C", 0.6667, 0.6667, 0.3716], ["C", 0.8333, 0.0, 0.3716], ["C", 0.6667, 0.1667, 0.3716], ["C", 0.8333, 0.5, 0.3716], ["C", 0.0, 0.8333, 0.3716], ["C", 0.0, 0.3333, 0.3716], ["H", 0.1667, 0.6667, 0.3478], ["H", 0.3333, 0.0, 0.3478], ["H", 0.1667, 0.1667, 0.3478], ["H", 0.3333, 0.5, 0.3478], ["H", 0.5, 0.8333, 0.3478], ["H", 0.5, 0.3333, 0.3478], ["H", 0.6667, 0.6667, 0.3478], ["H", 0.8333, 0.0, 0.3478], ["H", 0.6667, 0.1667, 0.3478], ["H", 0.8333, 0.5, 0.3478], ["H", 0.0, 0.8333, 0.3478], ["H", 0.0, 0.3333, 0.3478], ["Si", 0.9976, 0.5009, 0.9993], ["Si", 0.1656, 0.8353, 0.9995], ["Si", 0.0026, 0.0027, 0.9989], ["Si", 0.1619, 0.3315, 0.998], ["Si", 0.3217, 0.6634, 0.9998], ["Si", 0.3398, 0.1723, 0.9994], ["Si", 0.4925, 0.5067, 0.0004], ["Si", 0.6683, 0.8351, 0.0001], ["Si", 0.4944, 0.9927, 0.9998], ["Si", 0.6652, 0.3319, 0.0004], ["Si", 0.8291, 0.6646, 0.9995], ["Si", 0.8269, 0.1658, 0.9991], ["C", 0.1607, 0.6675, 0.0142], ["C", 0.3319, 0.0008, 0.0138], ["C", 0.1685, 0.1683, 0.0129], ["C", 0.3245, 0.4987, 0.014], ["C", 0.4963, 0.8277, 0.0136], ["C", 0.5016, 0.3403, 0.0137], ["C", 0.6653, 0.6678, 0.0142], ["C", 0.8346, 0.0028, 0.0131], ["C", 0.6611, 0.1632, 0.014], ["C", 0.8319, 0.4998, 0.0135], ["C", 0.997, 0.833, 0.0131], ["C", 0.9957, 0.3327, 0.013], ["Si", 0.1656, 0.6667, 0.056], ["Si", 0.3331, 0.0002, 0.0558], ["Si", 0.167, 0.1671, 0.0554], ["Si", 0.3315, 0.4995, 0.0558], ["Si", 0.4993, 0.832, 0.0558], ["Si", 0.5002, 0.3346, 0.0558], ["Si", 0.6665, 0.6669, 0.056], ["Si", 0.8339, 0.0008, 0.0556], ["Si", 0.6657, 0.1659, 0.0559], ["Si", 0.8333, 0.5001, 0.0558], ["Si", 0.9995, 0.8333, 0.0556], ["Si", 0.9993, 0.3333, 0.0554], ["C", 0.1667, 0.5, 0.0699], ["C", 0.3333, 0.8333, 0.0699], ["C", 0.1667, 1.0, 0.0699], ["C", 0.3333, 0.3333, 0.0699], ["C", 0.5, 0.6667, 0.0699], ["C", 0.5, 0.1667, 0.0699], ["C", 0.6667, 0.5, 0.0699], ["C", 0.8333, 0.8333, 0.0699], ["C", 0.6667, 1.0, 0.0699], ["C", 0.8333, 0.3333, 0.0699], ["C", 0.0, 0.6667, 0.0699], ["C", 0.0, 0.1667, 0.0699], ["Si", 0.1667, 0.5, 0.1121], ["Si", 0.3333, 0.8333, 0.1121], ["Si", 0.1667, 1.0, 0.1121], ["Si", 0.3333, 0.3333, 0.1121], ["Si", 0.5, 0.6667, 0.1121], ["Si", 0.5, 0.1667, 0.1121], ["Si", 0.6667, 0.5, 0.1121], ["Si", 0.8333, 0.8333, 0.1121], ["Si", 0.6667, 1.0, 0.1121], ["Si", 0.8333, 0.3333, 0.1121], ["Si", 0.0, 0.6667, 0.1121], ["Si", 0.0, 0.1667, 0.1121], ["C", 0.1667, 0.6667, 0.1261], ["C", 0.3333, 0.0, 0.1261], ["C", 0.1667, 0.1667, 0.1261], ["C", 0.3333, 0.5, 0.1261], ["C", 0.5, 0.8333, 0.1261], ["C", 0.5, 0.3333, 0.1261], ["C", 0.6667, 0.6667, 0.1261], ["C", 0.8333, 0.0, 0.1261], ["C", 0.6667, 0.1667, 0.1261], ["C", 0.8333, 0.5, 0.1261], ["C", 0.0, 0.8333, 0.1261], ["C", 0.0, 0.3333, 0.1261], ["Si", 0.1667, 0.6667, 0.1681], ["Si", 0.3333, 0.0, 0.1681], ["Si", 0.1667, 0.1667, 0.1681], ["Si", 0.3333, 0.5, 0.1681], ["Si", 0.5, 0.8333, 0.1681], ["Si", 0.5, 0.3333, 0.1681], ["Si", 0.6667, 0.6667, 0.1681], ["Si", 0.8333, 0.0, 0.1681], ["Si", 0.6667, 0.1667, 0.1681], ["Si", 0.8333, 0.5, 0.1681], ["Si", 0.0, 0.8333, 0.1681], ["Si", 0.0, 0.3333, 0.1681], ["C", 1.0, 0.5, 0.182], ["C", 0.1667, 0.8333, 0.182], ["C", 0.0, 0.0, 0.182], ["C", 0.1667, 0.3333, 0.182], ["C", 0.3333, 0.6667, 0.182], ["C", 0.3333, 0.1667, 0.182], ["C", 0.5, 0.5, 0.182], ["C", 0.6667, 0.8333, 0.182], ["C", 0.5, 1.0, 0.182], ["C", 0.6667, 0.3333, 0.182], ["C", 0.8333, 0.6667, 0.182], ["C", 0.8333, 0.1667, 0.182], ["Si", 1.0, 0.5, 0.2241], ["Si", 0.1667, 0.8333, 0.2241], ["Si", 0.0, 0.0, 0.2241], ["Si", 0.1667, 0.3333, 0.2241], ["Si", 0.3333, 0.6667, 0.2241], ["Si", 0.3333, 0.1667, 0.2241], ["Si", 0.5, 0.5, 0.2241], ["Si", 0.6667, 0.8333, 0.2241], ["Si", 0.5, 1.0, 0.2241], ["Si", 0.6667, 0.3333, 0.2241], ["Si", 0.8333, 0.6667, 0.2241], ["Si", 0.8333, 0.1667, 0.2241], ["C", 0.1667, 0.6667, 0.2381], ["C", 0.3333, 0.0, 0.2381], ["C", 0.1667, 0.1667, 0.2381], ["C", 0.3333, 0.5, 0.2381], ["C", 0.5, 0.8333, 0.2381], ["C", 0.5, 0.3333, 0.2381], ["C", 0.6667, 0.6667, 0.2381], ["C", 0.8333, 0.0, 0.2381], ["C", 0.6667, 0.1667, 0.2381], ["C", 0.8333, 0.5, 0.2381], ["C", 0.0, 0.8333, 0.2381], ["C", 0.0, 0.3333, 0.2381], ["H", 0.1667, 0.6667, 0.2619], ["H", 0.3333, 0.0, 0.2619], ["H", 0.1667, 0.1667, 0.2619], ["H", 0.3333, 0.5, 0.2619], ["H", 0.5, 0.8333, 0.2619], ["H", 0.5, 0.3333, 0.2619], ["H", 0.6667, 0.6667, 0.2619], ["H", 0.8333, 0.0, 0.2619], ["H", 0.6667, 0.1667, 0.2619], ["H", 0.8333, 0.5, 0.2619], ["H", 0.0, 0.8333, 0.2619], ["H", 0.0, 0.3333, 0.2619], ["O", 0.1898, 0.9744, 0.7578], ["Y", 0.7698, 0.5177, 0.6775], ["O", 0.1257, 0.319, 0.8447], ["Y", 0.208, 0.0366, 0.9326], ["O", 0.6492, 0.8254, 0.7051], ["O", 0.2071, 0.5001, 0.6995], ["O", 0.5018, 0.3313, 0.793], ["Y", 0.4981, 0.8285, 0.6731], ["O", 0.5136, 0.0121, 0.6474], ["Y", 0.484, 0.7384, 0.9359], ["O", 0.5085, 0.5129, 0.6457], ["O", 0.6397, 0.7148, 0.806], ["O", 0.9957, 0.5041, 0.6477], ["O", 0.7632, 0.5694, 0.8504], ["Y", 0.155, 0.6723, 0.6803], ["O", 0.4324, 0.4464, 0.8508], ["O", 0.7877, 0.3847, 0.7842], ["O", 0.04, 0.8081, 0.9095], ["Y", 0.7095, 0.5422, 0.7975], ["Y", 0.0879, 0.1226, 0.7426], ["O", 0.1483, 0.3263, 0.9619], ["O", 0.6147, 0.3487, 0.9018], ["O", 0.0049, 0.9317, 0.7068], ["Y", 0.9795, 0.322, 0.6771], ["O", 0.0209, 0.3784, 0.7644], ["O", 0.8778, 0.9771, 0.8945], ["Sc", 0.1277, 0.6759, 0.9333], ["O", 0.1607, 0.3292, 0.6468], ["O", 0.8485, 0.0694, 0.8399], ["Y", 0.9826, 0.3217, 0.9351], ["O", 0.835, 0.6841, 0.6456], ["O", 0.9333, 0.1598, 0.7129], ["O", 0.9508, 0.7157, 0.7911], ["O", 0.57, 0.9364, 0.9075], ["O", 0.5341, 0.1451, 0.7414], ["O", 0.9658, 0.6373, 0.704], ["Y", 0.0621, 0.1017, 0.8627], ["Y", 0.9792, 0.7705, 0.7417], ["Y", 0.7995, 0.2373, 0.7439], ["O", 0.3468, 0.1821, 0.6479], ["O", 0.8139, 0.1689, 0.9625], ["Y", 0.4198, 0.2415, 0.8727], ["O", 0.6335, 0.6655, 0.9094], ["Sc", 0.6498, 0.7558, 0.7456], ["O", 0.6655, 0.5754, 0.7494], ["O", 0.1668, 0.8359, 0.9628], ["O", 0.3937, 0.9449, 0.7937], ["Y", 0.8514, 0.9238, 0.8044], ["Y", 0.2966, 0.3357, 0.8098], ["O", 0.2886, 0.6899, 0.9017], ["Y", 0.2452, 0.5324, 0.7476], ["Y", 0.3928, 0.8899, 0.8759], ["O", 0.6804, 0.8382, 0.9635], ["Y", 0.5803, 0.1703, 0.8], ["O", 0.0034, 0.5178, 0.8964], ["O", 0.5502, 0.385, 0.6968], ["O", 0.2728, 0.1921, 0.7083], ["O", 0.1943, 0.7666, 0.8426], ["Y", 0.183, 0.0001, 0.6767], ["O", 0.5394, 0.8255, 0.8517], ["O", 0.0193, 0.005, 0.6461], ["Sc", 0.3467, 0.9195, 0.7468], ["O", 0.8022, 0.2114, 0.8994], ["Y", 0.4758, 0.3293, 0.7429], ["O", 0.9644, 0.4543, 0.8359], ["Y", 0.6222, 0.4799, 0.9392], ["O", 0.858, 0.8932, 0.7568], ["O", 0.6711, 0.8456, 0.6453], ["O", 0.168, 0.83, 0.6461], ["O", 0.6691, 0.3322, 0.6455], ["O", 0.0005, 0.5053, 0.9617], ["Y", 0.1693, 0.5311, 0.8601], ["O", 0.5911, 0.1786, 0.8485], ["O", 0.0623, 0.1368, 0.7936], ["O", 0.3629, 0.1823, 0.9634], ["O", 0.8415, 0.1487, 0.6473], ["O", 0.2921, 0.3571, 0.7578], ["Y", 0.5994, 0.139, 0.932], ["O", 0.3873, 0.0529, 0.9029], ["Y", 0.0352, 0.5661, 0.7918], ["Y", 0.3462, 0.3793, 0.6763], ["O", 0.3262, 0.67, 0.6465], ["O", 0.49, 0.973, 0.964], ["O", 0.0115, 1.0, 0.9621], ["O", 0.1697, 0.7051, 0.7531], ["O", 0.2203, 0.1845, 0.8973], ["Y", 0.8504, 0.9626, 0.6798], ["O", 0.7771, 0.3075, 0.6986], ["O", 0.6677, 0.3294, 0.9638], ["O", 0.4575, 0.7441, 0.7559], ["O", 0.8159, 0.6547, 0.9625], ["O", 0.9912, 0.8925, 0.8387], ["Y", 0.9879, 0.7191, 0.8654], ["O", 0.741, 0.0945, 0.7848], ["O", 0.2964, 0.6605, 0.9635], ["O", 0.2541, 0.5621, 0.806], ["Sc", 0.7329, 0.0181, 0.8781], ["Y", 0.5491, 0.1827, 0.6827], ["Y", 0.6062, 0.6489, 0.8607], ["O", 0.2728, 0.135, 0.8339], ["Y", 0.4525, 0.7723, 0.8047], ["O", 0.3401, 0.8982, 0.6998], ["Y", 0.9452, 0.255, 0.8102], ["Y", 0.7829, 0.3687, 0.8709], ["O", 0.4833, 0.5276, 0.9642], ["Y", 0.1812, 0.9366, 0.808], ["Y", 0.8472, 0.8395, 0.9326]]}, "structure_after_r2scan": {"lattice_angstrom": [[9.228, 5.328, 0.0], [-9.228, 5.328, 0.0], [0.0, 0.0, 44.941]], "sites_fractional": [["Si", 0.9982, 0.5003, 0.6104], ["Si", 0.1674, 0.8323, 0.6095], ["Si", 0.0062, 0.0013, 0.6094], ["Si", 0.1669, 0.333, 0.61], ["Si", 0.332, 0.6652, 0.6096], ["Si", 0.3388, 0.1716, 0.6104], ["Si", 0.5047, 0.5047, 0.6097], ["Si", 0.6696, 0.8345, 0.6089], ["Si", 0.5034, 0.0025, 0.6104], ["Si", 0.6687, 0.3339, 0.6091], ["Si", 0.8352, 0.6721, 0.6101], ["Si", 0.8348, 0.1618, 0.6107], ["C", 0.166, 0.6653, 0.596], ["C", 0.3357, 0.002, 0.5969], ["C", 0.1709, 0.169, 0.5961], ["C", 0.334, 0.5, 0.5962], ["C", 0.5002, 0.8339, 0.5964], ["C", 0.5028, 0.3357, 0.5958], ["C", 0.6688, 0.6692, 0.5952], ["C", 0.8376, 0.9998, 0.5957], ["C", 0.6699, 0.1665, 0.5963], ["C", 0.8344, 0.5025, 0.5963], ["C", 0.0033, 0.8347, 0.5955], ["C", 0.9994, 0.3331, 0.5969], ["Si", 0.1661, 0.666, 0.5539], ["Si", 0.3338, 0.0006, 0.5542], ["Si", 0.1676, 0.1671, 0.5539], ["Si", 0.3333, 0.4999, 0.554], ["Si", 0.4998, 0.8334, 0.554], ["Si", 0.5002, 0.3337, 0.5539], ["Si", 0.667, 0.667, 0.5536], ["Si", 0.8343, 1.0, 0.5538], ["Si", 0.6673, 0.1663, 0.554], ["Si", 0.8336, 0.5006, 0.554], ["Si", 0.0003, 0.8334, 0.5537], ["Si", 0.9996, 0.3332, 0.5543], ["C", 0.1667, 0.5, 0.5399], ["C", 0.3333, 0.8333, 0.5399], ["C", 0.1667, 1.0, 0.5399], ["C", 0.3333, 0.3333, 0.5399], ["C", 0.5, 0.6667, 0.5399], ["C", 0.5, 0.1667, 0.5399], ["C", 0.6667, 0.5, 0.5399], ["C", 0.8333, 0.8333, 0.5399], ["C", 0.6667, 1.0, 0.5399], ["C", 0.8333, 0.3333, 0.5399], ["C", 0.0, 0.6667, 0.5399], ["C", 0.0, 0.1667, 0.5399], ["Si", 0.1667, 0.5, 0.4977], ["Si", 0.3333, 0.8333, 0.4977], ["Si", 0.1667, 1.0, 0.4977], ["Si", 0.3333, 0.3333, 0.4977], ["Si", 0.5, 0.6667, 0.4977], ["Si", 0.5, 0.1667, 0.4977], ["Si", 0.6667, 0.5, 0.4977], ["Si", 0.8333, 0.8333, 0.4977], ["Si", 0.6667, 1.0, 0.4977], ["Si", 0.8333, 0.3333, 0.4977], ["Si", 0.0, 0.6667, 0.4977], ["Si", 0.0, 0.1667, 0.4977], ["C", 0.1667, 0.6667, 0.4837], ["C", 0.3333, 0.0, 0.4837], ["C", 0.1667, 0.1667, 0.4837], ["C", 0.3333, 0.5, 0.4837], ["C", 0.5, 0.8333, 0.4837], ["C", 0.5, 0.3333, 0.4837], ["C", 0.6667, 0.6667, 0.4837], ["C", 0.8333, 0.0, 0.4837], ["C", 0.6667, 0.1667, 0.4837], ["C", 0.8333, 0.5, 0.4837], ["C", 0.0, 0.8333, 0.4837], ["C", 0.0, 0.3333, 0.4837], ["Si", 0.1667, 0.6667, 0.4417], ["Si", 0.3333, 0.0, 0.4417], ["Si", 0.1667, 0.1667, 0.4417], ["Si", 0.3333, 0.5, 0.4417], ["Si", 0.5, 0.8333, 0.4417], ["Si", 0.5, 0.3333, 0.4417], ["Si", 0.6667, 0.6667, 0.4417], ["Si", 0.8333, 0.0, 0.4417], ["Si", 0.6667, 0.1667, 0.4417], ["Si", 0.8333, 0.5, 0.4417], ["Si", 0.0, 0.8333, 0.4417], ["Si", 0.0, 0.3333, 0.4417], ["C", 1.0, 0.5, 0.4278], ["C", 0.1667, 0.8333, 0.4278], ["C", 0.0, 0.0, 0.4278], ["C", 0.1667, 0.3333, 0.4278], ["C", 0.3333, 0.6667, 0.4278], ["C", 0.3333, 0.1667, 0.4278], ["C", 0.5, 0.5, 0.4278], ["C", 0.6667, 0.8333, 0.4278], ["C", 0.5, 1.0, 0.4278], ["C", 0.6667, 0.3333, 0.4278], ["C", 0.8333, 0.6667, 0.4278], ["C", 0.8333, 0.1667, 0.4278], ["Si", 1.0, 0.5, 0.3857], ["Si", 0.1667, 0.8333, 0.3857], ["Si", 0.0, 0.0, 0.3857], ["Si", 0.1667, 0.3333, 0.3857], ["Si", 0.3333, 0.6667, 0.3857], ["Si", 0.3333, 0.1667, 0.3857], ["Si", 0.5, 0.5, 0.3857], ["Si", 0.6667, 0.8333, 0.3857], ["Si", 0.5, 1.0, 0.3857], ["Si", 0.6667, 0.3333, 0.3857], ["Si", 0.8333, 0.6667, 0.3857], ["Si", 0.8333, 0.1667, 0.3857], ["C", 0.1667, 0.6667, 0.3716], ["C", 0.3333, 0.0, 0.3716], ["C", 0.1667, 0.1667, 0.3716], ["C", 0.3333, 0.5, 0.3716], ["C", 0.5, 0.8333, 0.3716], ["C", 0.5, 0.3333, 0.3716], ["C", 0.6667, 0.6667, 0.3716], ["C", 0.8333, 0.0, 0.3716], ["C", 0.6667, 0.1667, 0.3716], ["C", 0.8333, 0.5, 0.3716], ["C", 0.0, 0.8333, 0.3716], ["C", 0.0, 0.3333, 0.3716], ["H", 0.1667, 0.6667, 0.3478], ["H", 0.3333, 0.0, 0.3478], ["H", 0.1667, 0.1667, 0.3478], ["H", 0.3333, 0.5, 0.3478], ["H", 0.5, 0.8333, 0.3478], ["H", 0.5, 0.3333, 0.3478], ["H", 0.6667, 0.6667, 0.3478], ["H", 0.8333, 0.0, 0.3478], ["H", 0.6667, 0.1667, 0.3478], ["H", 0.8333, 0.5, 0.3478], ["H", 0.0, 0.8333, 0.3478], ["H", 0.0, 0.3333, 0.3478], ["Si", 0.998, 0.4995, 0.9996], ["Si", 0.1655, 0.8336, 0.0001], ["Si", 0.0029, 0.0012, 0.9992], ["Si", 0.1628, 0.3304, 0.9985], ["Si", 0.3232, 0.6633, 0.0001], ["Si", 0.3391, 0.1715, 0.9996], ["Si", 0.4931, 0.5055, 0.0007], ["Si", 0.6686, 0.834, 0.0002], ["Si", 0.4948, 0.993, 0.0001], ["Si", 0.6653, 0.3297, 0.0007], ["Si", 0.8284, 0.6621, 0.9999], ["Si", 0.8275, 0.1648, 0.9995], ["C", 0.1614, 0.6662, 0.0143], ["C", 0.3319, 0.0002, 0.0139], ["C", 0.1683, 0.1671, 0.0131], ["C", 0.3254, 0.4982, 0.014], ["C", 0.4972, 0.8279, 0.0136], ["C", 0.5018, 0.3391, 0.0137], ["C", 0.6653, 0.6669, 0.0143], ["C", 0.835, 0.0018, 0.0131], ["C", 0.6618, 0.1622, 0.0142], ["C", 0.832, 0.498, 0.0136], ["C", 0.9967, 0.8313, 0.0131], ["C", 0.9964, 0.3318, 0.0131], ["Si", 0.1655, 0.6664, 0.0561], ["Si", 0.3329, 0.0001, 0.0558], ["Si", 0.1669, 0.1668, 0.0555], ["Si", 0.3315, 0.4994, 0.0559], ["Si", 0.4994, 0.8319, 0.0558], ["Si", 0.5003, 0.3346, 0.0558], ["Si", 0.6665, 0.6667, 0.0561], ["Si", 0.8339, 0.0006, 0.0556], ["Si", 0.6658, 0.1657, 0.056], ["Si", 0.8334, 0.4997, 0.0559], ["Si", 0.9993, 0.8329, 0.0556], ["Si", 0.9994, 0.3331, 0.0555], ["C", 0.1667, 0.5, 0.0699], ["C", 0.3333, 0.8333, 0.0699], ["C", 0.1667, 1.0, 0.0699], ["C", 0.3333, 0.3333, 0.0699], ["C", 0.5, 0.6667, 0.0699], ["C", 0.5, 0.1667, 0.0699], ["C", 0.6667, 0.5, 0.0699], ["C", 0.8333, 0.8333, 0.0699], ["C", 0.6667, 1.0, 0.0699], ["C", 0.8333, 0.3333, 0.0699], ["C", 0.0, 0.6667, 0.0699], ["C", 0.0, 0.1667, 0.0699], ["Si", 0.1667, 0.5, 0.1121], ["Si", 0.3333, 0.8333, 0.1121], ["Si", 0.1667, 1.0, 0.1121], ["Si", 0.3333, 0.3333, 0.1121], ["Si", 0.5, 0.6667, 0.1121], ["Si", 0.5, 0.1667, 0.1121], ["Si", 0.6667, 0.5, 0.1121], ["Si", 0.8333, 0.8333, 0.1121], ["Si", 0.6667, 1.0, 0.1121], ["Si", 0.8333, 0.3333, 0.1121], ["Si", 0.0, 0.6667, 0.1121], ["Si", 0.0, 0.1667, 0.1121], ["C", 0.1667, 0.6667, 0.1261], ["C", 0.3333, 0.0, 0.1261], ["C", 0.1667, 0.1667, 0.1261], ["C", 0.3333, 0.5, 0.1261], ["C", 0.5, 0.8333, 0.1261], ["C", 0.5, 0.3333, 0.1261], ["C", 0.6667, 0.6667, 0.1261], ["C", 0.8333, 0.0, 0.1261], ["C", 0.6667, 0.1667, 0.1261], ["C", 0.8333, 0.5, 0.1261], ["C", 0.0, 0.8333, 0.1261], ["C", 0.0, 0.3333, 0.1261], ["Si", 0.1667, 0.6667, 0.1681], ["Si", 0.3333, 0.0, 0.1681], ["Si", 0.1667, 0.1667, 0.1681], ["Si", 0.3333, 0.5, 0.1681], ["Si", 0.5, 0.8333, 0.1681], ["Si", 0.5, 0.3333, 0.1681], ["Si", 0.6667, 0.6667, 0.1681], ["Si", 0.8333, 0.0, 0.1681], ["Si", 0.6667, 0.1667, 0.1681], ["Si", 0.8333, 0.5, 0.1681], ["Si", 0.0, 0.8333, 0.1681], ["Si", 0.0, 0.3333, 0.1681], ["C", 1.0, 0.5, 0.182], ["C", 0.1667, 0.8333, 0.182], ["C", 0.0, 0.0, 0.182], ["C", 0.1667, 0.3333, 0.182], ["C", 0.3333, 0.6667, 0.182], ["C", 0.3333, 0.1667, 0.182], ["C", 0.5, 0.5, 0.182], ["C", 0.6667, 0.8333, 0.182], ["C", 0.5, 1.0, 0.182], ["C", 0.6667, 0.3333, 0.182], ["C", 0.8333, 0.6667, 0.182], ["C", 0.8333, 0.1667, 0.182], ["Si", 1.0, 0.5, 0.2241], ["Si", 0.1667, 0.8333, 0.2241], ["Si", 0.0, 0.0, 0.2241], ["Si", 0.1667, 0.3333, 0.2241], ["Si", 0.3333, 0.6667, 0.2241], ["Si", 0.3333, 0.1667, 0.2241], ["Si", 0.5, 0.5, 0.2241], ["Si", 0.6667, 0.8333, 0.2241], ["Si", 0.5, 1.0, 0.2241], ["Si", 0.6667, 0.3333, 0.2241], ["Si", 0.8333, 0.6667, 0.2241], ["Si", 0.8333, 0.1667, 0.2241], ["C", 0.1667, 0.6667, 0.2381], ["C", 0.3333, 0.0, 0.2381], ["C", 0.1667, 0.1667, 0.2381], ["C", 0.3333, 0.5, 0.2381], ["C", 0.5, 0.8333, 0.2381], ["C", 0.5, 0.3333, 0.2381], ["C", 0.6667, 0.6667, 0.2381], ["C", 0.8333, 0.0, 0.2381], ["C", 0.6667, 0.1667, 0.2381], ["C", 0.8333, 0.5, 0.2381], ["C", 0.0, 0.8333, 0.2381], ["C", 0.0, 0.3333, 0.2381], ["H", 0.1667, 0.6667, 0.2619], ["H", 0.3333, 0.0, 0.2619], ["H", 0.1667, 0.1667, 0.2619], ["H", 0.3333, 0.5, 0.2619], ["H", 0.5, 0.8333, 0.2619], ["H", 0.5, 0.3333, 0.2619], ["H", 0.6667, 0.6667, 0.2619], ["H", 0.8333, 0.0, 0.2619], ["H", 0.6667, 0.1667, 0.2619], ["H", 0.8333, 0.5, 0.2619], ["H", 0.0, 0.8333, 0.2619], ["H", 0.0, 0.3333, 0.2619], ["O", 0.1934, 0.9692, 0.7583], ["Y", 0.7727, 0.5144, 0.6771], ["O", 0.1272, 0.3078, 0.8454], ["Y", 0.2119, 0.0319, 0.9334], ["O", 0.6503, 0.8217, 0.705], ["O", 0.208, 0.498, 0.7003], ["O", 0.4986, 0.3219, 0.7927], ["Y", 0.4982, 0.8234, 0.6729], ["O", 0.5107, 0.0075, 0.6476], ["Y", 0.4854, 0.7267, 0.9359], ["O", 0.5084, 0.5114, 0.6458], ["O", 0.6428, 0.711, 0.8064], ["O", 0.9935, 0.5002, 0.6479], ["O", 0.7679, 0.5637, 0.8502], ["Y", 0.1553, 0.6681, 0.6796], ["O", 0.4392, 0.4396, 0.8504], ["O", 0.7857, 0.3894, 0.7814], ["O", 0.0438, 0.8039, 0.9106], ["Y", 0.702, 0.534, 0.7969], ["Y", 0.0872, 0.1169, 0.7421], ["O", 0.1502, 0.3245, 0.9623], ["O", 0.6193, 0.3398, 0.9023], ["O", 0.0055, 0.927, 0.7066], ["Y", 0.9812, 0.318, 0.6767], ["O", 0.0215, 0.3726, 0.7656], ["O", 0.8795, 0.9659, 0.8944], ["Sc", 0.132, 0.6727, 0.9345], ["O", 0.1621, 0.3281, 0.6468], ["O", 0.8498, 0.05, 0.8391], ["Y", 0.9864, 0.3171, 0.9355], ["O", 0.8361, 0.6826, 0.646], ["O", 0.9345, 0.1563, 0.7127], ["O", 0.9463, 0.7134, 0.7912], ["O", 0.5752, 0.9295, 0.9078], ["O", 0.5328, 0.1378, 0.7416], ["O", 0.9677, 0.6313, 0.7046], ["Y", 0.0666, 0.0922, 0.8634], ["Y", 0.9853, 0.7685, 0.7417], ["Y", 0.8024, 0.24, 0.7437], ["O", 0.3464, 0.1801, 0.6479], ["O", 0.8164, 0.1678, 0.9626], ["Y", 0.4247, 0.2343, 0.873], ["O", 0.6348, 0.6561, 0.9095], ["Sc", 0.65, 0.7533, 0.7457], ["O", 0.6527, 0.5674, 0.7497], ["O", 0.1674, 0.8324, 0.9633], ["O", 0.3987, 0.9391, 0.7944], ["Y", 0.864, 0.9057, 0.8048], ["Y", 0.2975, 0.327, 0.81], ["O", 0.2903, 0.6797, 0.902], ["Y", 0.2448, 0.528, 0.7485], ["Y", 0.3948, 0.8794, 0.8769], ["O", 0.6804, 0.8358, 0.9635], ["Y", 0.5819, 0.1659, 0.799], ["O", 0.0049, 0.517, 0.8951], ["O", 0.5515, 0.3812, 0.6967], ["O", 0.2728, 0.1883, 0.7084], ["O", 0.1947, 0.755, 0.8432], ["Y", 0.1831, 0.9971, 0.6761], ["O", 0.5377, 0.8134, 0.8525], ["O", 0.0207, 0.0041, 0.6461], ["Sc", 0.3502, 0.9118, 0.7471], ["O", 0.81, 0.205, 0.8986], ["Y", 0.4721, 0.3213, 0.7423], ["O", 0.9626, 0.4358, 0.8349], ["Y", 0.6191, 0.4701, 0.9397], ["O", 0.8597, 0.8871, 0.7567], ["O", 0.6713, 0.8432, 0.6453], ["O", 0.1677, 0.8273, 0.6461], ["O", 0.669, 0.3302, 0.6454], ["O", 0.0026, 0.5022, 0.9619], ["Y", 0.171, 0.523, 0.8591], ["O", 0.5971, 0.1766, 0.8476], ["O", 0.0661, 0.1258, 0.7936], ["O", 0.3607, 0.1837, 0.9636], ["O", 0.8406, 0.1466, 0.6474], ["O", 0.2911, 0.352, 0.7584], ["Y", 0.6065, 0.1344, 0.9323], ["O", 0.3907, 0.0453, 0.9032], ["Y", 0.0257, 0.556, 0.7921], ["Y", 0.3472, 0.3761, 0.6757], ["O", 0.3255, 0.6664, 0.6465], ["O", 0.4901, 0.976, 0.9643], ["O", 0.0129, 0.9967, 0.9623], ["O", 0.1688, 0.6994, 0.7553], ["O", 0.2261, 0.1791, 0.8976], ["Y", 0.8504, 0.9582, 0.679], ["O", 0.7785, 0.3043, 0.6982], ["O", 0.6676, 0.3239, 0.9641], ["O", 0.4572, 0.7425, 0.7561], ["O", 0.8129, 0.6483, 0.9629], ["O", 0.0023, 0.8846, 0.8399], ["Y", 0.9914, 0.7104, 0.8672], ["O", 0.7424, 0.0998, 0.7843], ["O", 0.3002, 0.6614, 0.9636], ["O", 0.2588, 0.5552, 0.8071], ["Sc", 0.7372, 0.0101, 0.8779], ["Y", 0.5515, 0.1811, 0.6816], ["Y", 0.6111, 0.6428, 0.8609], ["O", 0.2758, 0.1262, 0.8346], ["Y", 0.4559, 0.7658, 0.8053], ["O", 0.3364, 0.8878, 0.7004], ["Y", 0.947, 0.2392, 0.8102], ["Y", 0.7854, 0.3612, 0.8707], ["O", 0.4851, 0.5259, 0.9644], ["Y", 0.1885, 0.9287, 0.8085], ["Y", 0.8479, 0.8333, 0.9338]]}, "definitions": "The barrier for holes is the channel's valence edge less the insulator's, and that for electrons is the insulator's conduction edge less the channel's. By our own rule, the glass's valence edge passes over one filled level for every 20 anions, which in oxides usually puts it 0.2 to 0.7 eV under the highest, and with nitrogen can put it further. Its conduction edge passes over up to as many empty levels that are spread over fewer than ten atoms.", "run_times": ["r²SCAN and HSE06 on the channel's crystal (8 atoms): 8 s on 16 vCPUs (Intel Xeon).", "melt, quench and vibrations of the glass with PET-MAD, 6 runs (100 atoms): 819 to 1,998 s each on 4 vCPUs (AMD EPYC, Intel Xeon).", "r²SCAN relaxation of the glass in the DFT code, 6 runs (100 atoms): 170 to 833 s each on 16 vCPUs (AMD EPYC, Intel Xeon).", "levels of the glass in the DFT code, once with HSE06 and twice with dielectric-dependent PBE0, 6 runs (100 atoms): 193 to 390 s each on 16 vCPUs (AMD EPYC).", "melt and quench of the insulator on the channel with PET-MAD, 10 runs (275 atoms): 743 to 4,496 s each on 16 vCPUs (AMD EPYC, Intel Xeon).", "r²SCAN relaxation of the stack in the DFT code, 10 runs (371 atoms): 189 to 1,110 s each on 16 vCPUs (AMD EPYC, Intel Xeon)."]}